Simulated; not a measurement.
{"formula": "CuWO4", "space_group": "P-1", "property": "relaxed structure and ground state", "method": {"name": "r²SCAN", "program": "dft", "spin_orbit_shift_from": {"band gap": "r²SCAN+SOC", "formation energy": "r²SCAN+SOC"}, "in_general": "The crystal is relaxed with density functional theory in a plane-wave PAW code, using r²SCAN, a meta-GGA functional, with spin. DFT starts from a learned potential's guess (PET-MAD or PET-OMat) where that lies near the starting structure, and from the starting structure too where the guess goes far. A few collinear magnetic orders are tried wherever a moment survives, and the relaxation keeps the starting symmetry unless such an order lowers it. All this is at 0 K, for perfectly ordered crystals, without zero-point energy, spin–orbit coupling, a Hubbard U or long-range dispersion forces."}, "values": {"volume_Å3_per_atom": 11.13, "density_g_per_cm3": 7.74, "formation_energy_eV_per_atom": -1.795, "cohesive_energy_eV_per_atom": 5.67, "band_gap_eV": 1.28, "least_direct_gap_eV": 1.3, "formation_energy_with_spin_orbit_eV_per_atom": -1.786, "band_gap_with_spin_orbit_eV": 1.26, "magnetic_order": "antiferromagnetic", "net_spin_moment_μB_per_formula_unit": 0.0, "largest_atomic_spin_moment_μB": 0.68}, "structure": {"cell": {"a": 4.72, "b": 4.874, "c": 5.874, "alpha": 87.78, "beta": 82.03, "gamma": 86.96}, "sites": [["Cu", "2i", 0.0065, 0.2476, 0.3447], ["W", "2i", 0.4779, 0.2551, 0.8279], ["O", "2i", 0.2348, 0.9036, 0.3806], ["O", "2i", 0.2491, 0.4297, 0.649], ["O", "2i", 0.2832, 0.9485, 0.911], ["O", "2i", 0.2858, 0.4289, 0.1206]], "relaxed_in": "r²SCAN", "starting_structure": "a measured one from the Crystallography Open Database", "before_relaxation": {"space_group": "P-1", "cell": {"a": 4.71, "b": 4.885, "c": 5.845, "alpha": 88.35, "beta": 82.8, "gamma": 87.49}, "sites": [["Cu", "2i", 0.0065, 0.2445, 0.3392], ["W", "2i", 0.4775, 0.2553, 0.8271], ["O", "2i", 0.2365, 0.9015, 0.3802], ["O", "2i", 0.2527, 0.4255, 0.6433], ["O", "2i", 0.2825, 0.9465, 0.909], ["O", "2i", 0.2845, 0.4271, 0.1222]]}}, "measured": ["Measured at an unlisted temperature: a = 4.710 Å, b = 4.885 Å, c = 5.845 Å, α = 88.35°, β = 82.80° and γ = 87.49° (Schofield et al., Acta Crystallographica B, 1997; COD 2101692). The relaxed volume is 0.2% larger. In the measured cell, the relaxed fractional coordinates put every atom within 0.05 Å of its measured place."], "notes_on_the_results": {"notes": ["Relaxed CuWO₄: space group P-1, 12 atoms in the primitive cell, 11.13 Å³ per atom, 7.74 g/cm³", "Neighbours: Cu has 6 O (4 at 1.93 to 1.98 and 2 at 2.42 to 2.47 Å) [CuO₆ octahedron, uneven bonds, angles 81 to 100°]. W has 6 O at 1.77 to 2.20 Å [WO₆ octahedron, uneven bonds, angles 74 to 103°]. O1 has 1 W at 1.85 Å and 2 Cu at 1.96 and 1.98 Å. O2 has 1 W at 1.77 Å and 2 Cu at 1.93 and 2.47 Å. O3 has 2 W at 1.81 and 2.20 Å and 1 Cu at 2.42 Å. O4 has 1 Cu at 1.95 Å and 2 W at 2.00 and 2.02 Å. The shortest Cu–Cu distance is 2.97 Å, W–W 3.16 Å and Cu–W 3.44 Å.", "Formation energy: −1.795 eV per atom, from fcc Cu (space group Fm-3m), bcc W (space group Im-3m) and O₂ molecules.", "Magnetism: antiferromagnetic, with no net moment. Spins are parallel out to 4.66 Å, and opposed in all of the Cu–Cu pairs at 4.72 Å and in none at 4.80 Å. The spins form alternating (100) layers, 4.7 Å apart. The moments within atomic spheres, whose radii are about 0.4 of each atom's shortest bond and so grow with it, are Cu ±0.68, O1 ±0.11, O2 ±0.04, O4 ±0.05 μB.", "This is the lowest state found from 17 collinear starts. On the structure relaxed from parallel spins, rougher runs with fewer k-points give the states these energies in meV per Cu, by the share of Cu–Cu pairs that are opposed: this order (none at 2.96 Å, none at 3.11 Å, none at 4.67 Å and all at 4.72 Å), −14.9; none at 2.96 Å, all at 3.11 Å, all at 4.67 Å and none at 4.72 Å, −14.4; all at 2.96 Å, none at 3.11 Å, none at 4.67 Å and all at 4.72 Å, −13.8; all at 2.96 Å, all at 3.11 Å, all at 4.67 Å and none at 4.72 Å, −11.1; parallel, 0. With each relaxed and with the full k-points, this state lies 15.1 meV per Cu below parallel spins. The list leaves out further states, from −10.4 up.", "Band gap (r²SCAN): 1.28 eV, indirect. The least direct gap is 1.30 eV. That is in the zone of the magnetic cell, which is twice as large as the crystal's primitive cell and folds its bands.", "Band gap in r²SCAN, with spin–orbit coupling: 1.26 eV, against 1.28 eV without it.", "Spin moments in μB with the coupling (and without it, on the same k-mesh), given without their signs, and started from the ground state's own along c: Cu 0.68 (0.68). Orbital moments aren't counted.", "In r²SCAN the coupling raises the formation energy by 0.009 eV per atom, to −1.786."]}, "run_times": {"this_calculation": ["r²SCAN single point, 5 runs (12 atoms): from 9 s (96 k-points, light settings) to 33 s (96 k-points, spin-polarised, light settings) on 4 vCPUs, summing to 91 s.", "r²SCAN single point, 21 runs (spin-polarised): from 6 s (24 atoms, 48 k-points, light settings) to 22 s (24 atoms, 160 k-points) on 16 vCPUs, summing to 3.8 min.", "r²SCAN relaxation, 3 runs (spin-polarised): from 12 s (24 atoms, 36 k-points, 6 steps) to 40 s (24 atoms, 160 k-points, 6 steps) on 16 vCPUs (AMD EPYC), summing to 69 s.", "r²SCAN single point with band energies, 2 runs (24 atoms, 160 k-points, spin-polarised): 28 s (bands at 46 k-points) and 42 s (bands at 155 k-points) on 16 vCPUs (AMD EPYC).", "r²SCAN+SOC single point with band energies (24 atoms, 24 k-points, bands at 16 k-points): 1.8 min on 16 vCPUs (AMD EPYC).", "Together these used 2.2 vCPU-hours."]}}